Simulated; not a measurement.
{"formula": "Sc3NbMn8", "space_group": "P1", "property": "relaxed structure and formation energy", "method": {"name": "r²SCAN", "program": "dft", "known_error": "On magnetic metals in our tests, it missed measured formation enthalpies by 0.08 eV per atom and volumes by 2% on average. Its competing phases and elements may have used any of our builds. Put on one zero, their energies agreed within 0.13 meV per atom in nine of ten, but about one magnetic run in fifty ended in another state."}, "notes": ["A learned potential took the relaxation's first steps, and DFT finished it. No distortion of lower symmetry was looked for, except any that an order of spins or orbitals brings, so the crystal may be unstable against one.", "The hull is built from a list of measured and predicted phases of these elements, in the same method. Most of those were relaxed by a learned potential and then loosely by DFT, which in a few left the potential's cell as it was.", "In our tests the cohesive energies of 22 transition metals missed by 0.4 eV per atom on average, and a compound carries its elements' errors in proportion.", "The states at the Fermi level are averaged over about 0.1 eV.", "A label such as Sc1 counts that element's sites, in the structure's order.", "The formation energy is relative to hcp Sc (ferromagnetic in r²SCAN, unlike the real metal; the moments lower that metal by about 40 meV per Sc atom), bcc Nb and antiferromagnetic δ-Mn (lower in r²SCAN than its usual form).", "Our list of phases has no other structure of this formula, so none was compared.", "r²SCAN can give a metal moments that are too large, or that the real one lacks, and can choose the wrong order.", "r²SCAN's large moments on Mn made several metals' volumes over 5% too large in our tests."], "structure": {"cell": {"a": 5.166, "b": 5.177, "c": 8.929, "alpha": 89.28, "beta": 73.41, "gamma": 60.17}, "sites": [["Sc", "1a", 0, 0, 0], ["Sc", "1a", 0.0256, 0.4927, 0.5111], ["Sc", "1a", 0.7519, 0.1273, 0.3786], ["Nb", "1a", 0.7977, 0.6081, 0.8803], ["Mn", "1a", 0.371, 0.0554, 0.1857], ["Mn", "1a", 0.387, 0.5677, 0.1811], ["Mn", "1a", 0.3901, 0.8088, 0.4421], ["Mn", "1a", 0.3905, 0.3122, 0.9409], ["Mn", "1a", 0.3984, 0.0461, 0.7044], ["Mn", "1a", 0.4036, 0.559, 0.6956], ["Mn", "1a", 0.886, 0.5575, 0.1908], ["Mn", "1a", 0.8933, 0.0659, 0.6935]], "relaxed_in": "r²SCAN", "before_relaxation": {"source": "a calculated one from the Alexandria database", "space_group": "R3m", "cell": {"a": 4.93, "c": 23.659}, "sites": [["Sc", "3a", 0, 0, 0], ["Sc", "3a", 0, 0, 0.1253], ["Sc", "3a", 0, 0, 0.4999], ["Nb", "3a", 0, 0, 0.6251], ["Mn", "3a", 0, 0, 0.3122], ["Mn", "3a", 0, 0, 0.8121], ["Mn", "9b", 0.1666, 0.8334, 0.3947], ["Mn", "9b", 0.1665, 0.8335, 0.8968]]}}, "values": {"formation_energy_eV_per_atom": -0.091, "energy_above_hull_meV_per_atom": 22, "cohesive_energy_eV_per_atom": 3.79, "band_gap_eV": 0.0, "states_at_fermi_level_per_eV_per_atom": 0.85, "unenhanced_sommerfeld_coefficient_mJ_per_K2_per_mol_of_atoms": 2.01, "density_g_per_cm3": 5.65, "volume_Å3_per_atom": 16.34, "magnetic_order": "antiferromagnetic", "kind_of_order_is_decided_in_this_method": true, "net_moment_μB_per_formula_unit": 0.0, "dimensions_of_bonding": 3, "is_polar": true, "nearest_neighbours_Å": {"Mn–Mn": 2.49, "Nb–Mn": 2.88, "Sc–Mn": 2.93}, "neighbours": {"Sc1": "12 Mn at 2.93 to 3.09 Å, 3 Nb (1 at 3.03, 1 at 3.07 and 1 at 3.39 Å) and 1 Sc at 3.20 Å", "Sc2": "12 Mn at 2.96 to 3.15 Å, 3 Sc (1 at 3.08, 1 at 3.23 and 1 at 3.26 Å) and 1 Nb at 3.12 Å", "Sc3": "12 Mn at 3.00 to 3.11 Å and 4 Sc at 3.08 to 3.26 Å", "Nb": "12 Mn at 2.88 to 3.13 Å and 4 Sc at 3.03 to 3.39 Å", "Mn1, Mn2 and Mn7": "6 Mn at 2.49 to 2.69 Å, 5 Sc at 2.98 to 3.15 Å and 1 Nb at 2.92 to 3.05 Å [icosahedron]", "Mn3": "6 Mn at 2.59 to 2.68 Å and 6 Sc at 3.00 to 3.10 Å [icosahedron]", "Mn4": "6 Mn at 2.52 to 2.62 Å, 3 Nb (1 at 2.88, 1 at 3.10 and 1 at 3.13 Å) and 3 Sc (1 at 2.94, 1 at 3.05 and 1 at 3.09 Å) [icosahedron]", "Mn5, Mn6 and Mn8": "6 Mn at 2.51 to 2.68 Å, 4 Sc at 2.93 to 3.11 Å and 2 Nb at 2.98 to 3.06 Å [icosahedron]"}, "lowest_mixture_of_other_formulas": [{"formula": "ScMn2", "space_group": "Fd-3m", "share_of_atoms": 0.75, "formation_energy_eV_per_atom": -0.138, "structure_is_by_analogy": true}, {"formula": "NbMn2", "space_group": "Ama2", "share_of_atoms": 0.25, "formation_energy_eV_per_atom": -0.037}], "energy_above_that_mixture_meV_per_atom": 22}, "notes_on_the_results": {"notes": ["The crystal's relaxation began in space group R3m with 12 atoms in the primitive cell, and didn't keep that symmetry."]}, "run_times": {"relaxation_and_ground_state": ["The learned potential PET-OMat, first guess at the structure, which DFT may not use (12 atoms): 11 s on 4 vCPUs (AMD EPYC).", "r²SCAN single point, 4 runs (12 atoms, spin-polarised): from 2.2 min to 2.7 min (both of those: 256 k-points, light settings) on 4 vCPUs, summing to 9.4 min.", "r²SCAN relaxation, 17 runs (spin-polarised): from 22 s (12 atoms, 196 k-points, 4 steps) to 5.2 min (24 atoms, 120 k-points, 10 steps) on 16 vCPUs, summing to 19 min.", "r²SCAN single point, 21 runs (12 atoms): from 23 s (256 k-points, light settings) to 2.4 min (256 k-points, spin-polarised, light settings) on 4 vCPUs, summing to 22 min.", "r²SCAN single point, 53 runs (spin-polarised): from 17 s (12 atoms, 256 k-points, light settings) to 2.1 min (24 atoms, 250 k-points) on 16 vCPUs, summing to 34 min.", "r²SCAN single point with band energies, 2 runs (24 atoms, 250 k-points, spin-polarised): 2.4 min (bands at 171 k-points) and 3.5 min (bands at 172 k-points) on 16 vCPUs (AMD EPYC).", "Together these used 18 vCPU-hours."]}}